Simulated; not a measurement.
{"formula": "ScZrV2Sb2", "space_group": "I4mm", "property": "magnetic ground state among collinear orders", "method": {"name": "r²SCAN", "program": "dft", "known_error": "On metals of V to Ni other than oxides and halides in our tests, it told rightly whether a magnet has a net moment or is an antiferromagnet in 82 of 96, made strong magnets' net moments 14% too large on average, and gave moments to 13 of 22 that have no magnetic order. Its competing phases and elements may have used any of our builds. Put on one zero, their energies agreed within 0.13 meV per atom in nine of ten, but about one magnetic run in fifty ended in another state."}, "notes": ["The moments are spins alone, and a site's is that within a sphere whose radius is about 0.4 of its atom's shortest bond.", "The values with spin–orbit coupling rest on a further run, with no atom moved and the spins started along c. All the others leave it out.", "Plain r²SCAN's moments in the antiferromagnetic metals that we tested were about right where the measured ones are large, but 1 to 2 μB too high where those are about 2 μB or less. Plain r²SCAN also gives moments, small or large, to many metals that have no magnetic order.", "r²SCAN's large moments on V made several metals' volumes over 5% too large in our tests."], "caution": "Some of these results are doubtful; see the notes after them.", "structure": {"cell": {"a": 4.009, "c": 14.944}, "sites": [["Sc", "2a", 0, 0, 0], ["Zr", "2a", 0, 0, 0.3454], ["V", "4b", 0, 0.5, 0.1735], ["Sb", "2a", 0, 0, 0.5429], ["Sb", "2a", 0, 0, 0.8042]], "relaxed_in": "r²SCAN", "starting_structure": "a calculated one from the Open Quantum Materials Database"}, "values": {"magnetic_order": "antiferromagnetic", "kind_of_order_is_decided_in_this_method": true, "net_moment_μB_per_formula_unit": 0.0, "site_moments_μB": {"V": [1.85, -1.85]}, "with_spin_orbit": {"sizes_of_spin_moments_μB": {"V": 1.84}}, "without_it_on_the_same_k_points": {"sizes_of_spin_moments_μB": {"V": 1.84}}, "list_of_orders": [{"order": "the ground state's order (spins opposed in all of the V–V pairs at 2.84 Å and all at 7.47 Å)", "energy_meV_per_magnetic_atom": -199}, {"order": "spins opposed in all of the V–V pairs at 2.84 Å and none at 7.47 Å", "energy_meV_per_magnetic_atom": -191}, {"order": "spins opposed in half of the V–V pairs at 2.84 Å and all at 7.47 Å (0.8 μB on V)", "energy_meV_per_magnetic_atom": -32}, {"order": "spins opposed in half of the V–V pairs at 2.84 Å and half at 7.47 Å", "energy_meV_per_magnetic_atom": -12.5}, {"order": "no moments", "energy_meV_per_magnetic_atom": 0}]}, "ground_state": {"method": "r²SCAN", "program": "dft", "energy_above_hull_meV_per_atom": 32}, "notes_on_the_results": {"notes": ["By their coarse meshes of k-points, the list's energies can be several meV off.", "Spins are opposed in all of the V–V pairs at 2.84 Å and in none at 4.01 Å. The spins form alternating (101) layers, 1.9 Å apart. Only some starts reach its moments, and DFT often gives such a metal moments that the real one lacks, so this one's may not be real.", "This is the lowest state found from 17 collinear starts. The list's distances and energies, per V, are from rougher runs with fewer k-points, on one structure close to the final one. With the two compared states relaxed and with the full k-points, this state lies 164 meV per V below the state without moments."]}}